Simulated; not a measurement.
{"material": "amorphous SiO₂/largely crystalline HfO₂ with an oxide layer of 50% Ge and 50% Pm", "family": "dipole layers between amorphous silica and largely crystalline hafnia", "design": {"dopant": "Pm", "codopant": "Ge", "share": 50}, "added_cations_1e14_per_cm2": {"Ge": 3.63, "Pm": 3.63}, "method": "Learned potentials made this structure. NEP89 quenched the two films, and PET-MAD relaxed them, and then, with every mass set to 25 u, melted the middle of the stack at 5000 K, held it at 3200 K for 4.5 ps, cooled it to 1400 K in 9 ps and then to 100 K, and relaxed it. r²SCAN in our DFT code at 500 eV (PAW, Γ point, dipole correction) then relaxed it for up to 12 steps, towards 0.12 eV/Å. Atoms tagged 0 stayed where the potentials put them, and those tagged 2 moved as one body. The undoped stacks' and crystalline oxides' values were calculated beforehand in our DFT code, with the same PAW files. A threshold shift is the vacuum step of a blank, which is the same stack with a layer of HfO₂, less this stack's. The learned potential is poor for open 4f shells, so it melted La in place of Pm, and only the DFT relaxation tells the two apart. There Pm is trivalent, with its 4f electrons held in the core, so their levels are left out of the gap.", "check_against_measurements": "This method missed its check: for six elements, differences between mean shifts were 0.32 V off, where 0.25 was allowed and predicting no change gives 0.44. That supports a large change's direction, and not its size. The other quantities are unchecked. No measured shift was compared for Ge. No measured shift was compared for Pm.", "limits": "There is no silicon channel, gate metal or fixed charge, and the layer was put at the interface by hand. The potentials have no explicit long-range electrostatics. PET-MAD's energies favour large dipoles more than r²SCAN's do, so it probably exaggerates differences between layers. The slab's free faces can set its gap. The melt's height is fixed by an assumed volume for each oxide, which the added thickness mostly repeats.", "note": "This is one small glass. Its step scatters from glass to glass by 0.6 to 1.2 V, depending on the layer, so only the mean of many is a prediction. A state's shares are as our DFT code divides it among the atoms, and another division would give other shares.", "caution": "Some of these results are doubtful; see the notes after them.", "zero_of_the_shifts": "The blank only adds HfO₂ to HfO₂, which should shift nothing, yet its vacuum step lies 0.26 ± 0.05 V from that of the stack with no layer, for an unknown cause. So the zero of these shifts is unsure by about that much, and those from the blank were mostly more negative than the measured ones. This layer's mean shift is negative from the blank and positive from the stack with no layer, so the calculation doesn't show which way it moves a threshold.", "threshold_shift_of_all_cells_V": {"mean": -0.233, "standard_error": 0.072, "cells": 126, "mean_from_the_stack_with_no_layer": 0.036}, "r2SCAN": {"vacuum_step_hafnia_less_silica_eV": -0.072, "slab_gap_eV": 3.638, "highest_filled_state_shares": {"O": 0.94, "Si": 0.0, "Hf": 0.04, "Pm": 0.02, "Ge": 0.0}, "lowest_empty_state_shares": {"O": 0.57, "Si": 0.09, "Hf": 0.22, "Pm": 0.03, "Ge": 0.09}, "threshold_shift_V": -0.944, "largest_force_left_eV_per_angstrom": 0.046, "dopants": {"Ge": {"effective_coordination_number": 4.21, "oxygen_bond_angstrom": 1.767, "share_of_its_oxygens_on_Si": 0.35, "share_of_its_oxygens_on_Hf": 0.59}, "Pm": {"effective_coordination_number": 6.13, "oxygen_bond_angstrom": 2.411, "share_of_its_oxygens_on_Si": 0.28, "share_of_its_oxygens_on_Hf": 0.68}}, "Si_O_Si_bridges": 43, "oxygens_on_one_Si": 10, "O_O_bonds": 0}, "structure_from_the_learned_potentials": {"cell_angstrom": [10.5, 10.5, 29.0], "elements": "O Si O O O Si Si Si Si O O Si O O O O Si O O O O O O Si O Si O O O O O Si O O O O Si O O Si O O Si O Si Si O O O Si Si Si Si O Si Si O Si O O O Si Si O O O O O O O O O O Hf O O O Hf Hf Hf O O O Hf O O O O Hf Hf Hf Hf O Hf Hf O O O O O Hf Hf O O O Hf Hf Hf O O O O O O O Hf O O O O O O O Hf O O Hf Hf Hf O O Hf O O O O Hf O O O O O O Hf O O O Pm Ge O O Pm Ge O Ge O O O Pm Ge Pm O O O O O", "tags": "1001110111111100000110001101011101111010101110000101000111010000011100012222111221212111111121221122212122212222111211122112121221112211221122121111111111111111111111", "positions_angstrom": [[5.172, 9.718, 12.322], [4.524, 10.298, 5.737], [1.972, 4.996, 6.283], [3.165, 10.412, 9.684], [2.339, 6.019, 10.429], [1.273, 2.342, 11.544], [3.104, 3.962, 6.853], [2.24, 6.906, 11.772], [5.77, 8.853, 11.121], [0.963, 8.954, 9.738], [0.842, 6.744, 12.54], [9.264, 9.216, 13.772], [2.495, 8.577, 11.627], [7.673, 3.253, 10.495], [4.598, 0.019, 7.375], [3.506, 0.895, 5.074], [0.924, 6.164, 6.748], [7.426, 4.479, 6.13], [9.435, 8.549, 8.447], [3.3, 6.424, 12.867], [7.394, 9.0, 11.149], [1.912, 10.171, 6.679], [0.801, 6.593, 8.318], [9.848, 1.529, 6.081], [10.455, 9.542, 14.767], [9.778, 6.74, 12.156], [3.828, 8.836, 5.513], [7.815, 1.082, 11.862], [4.62, 3.964, 6.186], [1.542, 0.234, 17.644], [4.529, 4.751, 10.709], [0.034, 7.71, 9.254], [3.237, 8.404, 8.032], [1.742, 2.714, 13.041], [1.47, 0.713, 11.3], [5.013, 6.691, 14.575], [1.983, 9.834, 10.608], [7.57, 10.186, 7.33], [9.107, 5.291, 12.397], [2.565, 8.672, 6.557], [7.823, 9.65, 14.37], [9.697, 3.078, 6.488], [8.513, 2.562, 11.695], [5.308, 7.298, 11.315], [5.729, 5.748, 11.221], [2.15, 1.126, 5.957], [9.974, 0.565, 7.394], [9.91, 5.659, 6.364], [6.497, 2.114, 6.717], [3.072, 4.605, 9.957], [7.138, 0.727, 6.147], [8.438, 10.218, 11.216], [8.919, 4.444, 6.836], [8.658, 4.427, 8.455], [4.135, 9.626, 8.66], [7.346, 4.38, 9.368], [5.388, 9.192, 9.566], [3.825, 5.635, 14.245], [6.092, 4.233, 8.332], [9.616, 9.85, 12.269], [2.488, 2.455, 6.853], [8.942, 10.105, 8.213], [6.124, 3.7, 6.789], [1.508, 7.546, 6.074], [8.492, 1.073, 5.302], [6.969, 5.72, 10.175], [8.863, 0.184, 9.728], [9.791, 7.072, 10.558], [3.309, 4.565, 8.318], [6.03, 0.002, 5.201], [0.724, 1.404, 5.224], [2.144, 3.332, 10.503], [3.651, 2.771, 22.108], [5.401, 3.888, 22.389], [0.155, 5.298, 21.908], [5.395, 5.259, 23.858], [0.117, 8.009, 19.322], [6.961, 0.129, 19.796], [6.996, 5.448, 19.748], [7.154, 1.305, 23.499], [7.152, 0.048, 21.917], [6.945, 6.894, 18.093], [1.9, 0.009, 23.871], [8.522, 5.324, 17.079], [7.149, 8.022, 22.1], [5.392, 9.357, 20.324], [9.847, 9.708, 17.507], [7.353, 1.766, 18.576], [3.716, 0.598, 16.546], [3.514, 0.338, 19.819], [2.454, 6.505, 17.113], [3.711, 5.251, 19.838], [3.64, 5.299, 21.908], [0.574, 6.104, 19.706], [8.905, 3.887, 22.392], [8.898, 5.262, 23.859], [10.004, 1.63, 19.208], [2.074, 9.371, 20.31], [8.907, 0.009, 23.869], [5.402, 0.01, 23.872], [5.399, 9.14, 22.399], [5.384, 2.784, 18.316], [3.648, 0.047, 21.915], [4.1, 9.793, 18.11], [0.154, 2.772, 22.11], [3.645, 6.55, 23.493], [1.902, 3.889, 22.396], [0.426, 10.3, 19.527], [0.153, 0.05, 21.911], [0.148, 8.024, 22.103], [5.405, 2.452, 23.919], [1.894, 7.702, 23.923], [1.868, 4.356, 20.237], [3.871, 4.35, 18.088], [5.337, 1.4, 19.907], [3.653, 1.302, 23.499], [2.535, 6.752, 19.249], [1.385, 7.977, 16.588], [8.789, 9.593, 20.145], [1.904, 2.452, 23.926], [5.4, 7.7, 23.921], [5.292, 6.614, 19.997], [8.007, 3.083, 13.193], [7.147, 6.552, 23.488], [9.452, 3.554, 17.429], [7.144, 5.298, 21.904], [5.27, 8.135, 18.627], [8.9, 9.14, 22.395], [0.154, 1.301, 23.499], [5.465, 1.837, 16.474], [4.074, 1.246, 13.992], [8.82, 8.202, 18.36], [7.156, 2.773, 22.105], [8.895, 7.702, 23.92], [5.188, 9.751, 15.447], [6.954, 9.346, 18.191], [1.898, 9.14, 22.396], [3.647, 8.023, 22.109], [1.82, 1.347, 19.978], [10.128, 2.574, 11.444], [1.898, 5.26, 23.87], [8.903, 2.452, 23.926], [8.98, 6.099, 19.108], [0.148, 6.554, 23.493], [4.329, 7.276, 17.129], [0.816, 5.38, 17.867], [2.5, 2.376, 15.871], [6.33, 1.033, 14.367], [8.759, 2.757, 18.859], [7.779, 5.197, 15.131], [5.484, 4.051, 20.212], [3.623, 8.953, 13.926], [7.783, 4.818, 13.452], [9.039, 7.638, 13.296], [3.044, 2.64, 14.247], [3.593, 1.793, 18.231], [2.641, 5.676, 15.316], [4.1, 4.052, 13.946], [6.658, 7.835, 15.621], [0.824, 9.622, 16.374], [1.49, 2.858, 18.145], [6.289, 5.232, 12.654], [8.567, 3.872, 20.215], [6.959, 4.338, 18.012], [8.905, 7.236, 16.546], [2.363, 10.078, 15.386]]}, "structure_after_r2SCAN": {"cell_angstrom": [10.5, 10.5, 29.0], "elements": "O Si O O O Si Si Si Si O O Si O O O O Si O O O O O O Si O Si O O O O O Si O O O O Si O O Si O O Si O Si Si O O O Si Si Si Si O Si Si O Si O O O Si Si O O O O O O O O O O Hf O O O Hf Hf Hf O O O Hf O O O O Hf Hf Hf Hf O Hf Hf O O O O O Hf Hf O O O Hf Hf Hf O O O O O O O Hf O O O O O O O Hf O O Hf Hf Hf O O Hf O O O O Hf O O O O O O Hf O O O Pm Ge O O Pm Ge O Ge O O O Pm Ge Pm O O O O O", "tags": "1001110111111100000110001101011101111010101110000101000111010000011100012222111221212111111121221122212122212222111211122112121221112211221122121111111111111111111111", "positions_angstrom": [[5.273, 9.757, 12.253], [4.524, 10.298, 5.737], [1.972, 4.996, 6.283], [3.178, 10.429, 9.671], [2.388, 6.105, 10.387], [1.286, 2.402, 11.517], [3.104, 3.962, 6.853], [2.275, 6.979, 11.741], [5.84, 8.872, 11.056], [0.986, 8.985, 9.709], [0.899, 6.702, 12.504], [9.387, 9.227, 13.688], [2.492, 8.656, 11.638], [7.661, 3.243, 10.487], [4.598, 0.019, 7.375], [3.506, 0.895, 5.074], [0.924, 6.164, 6.748], [7.426, 4.479, 6.13], [9.435, 8.549, 8.447], [3.379, 6.562, 12.802], [7.461, 9.0, 11.067], [1.912, 10.171, 6.679], [0.801, 6.593, 8.318], [9.848, 1.529, 6.081], [10.636, 9.608, 14.574], [9.838, 6.722, 12.123], [3.828, 8.836, 5.513], [7.858, 1.08, 11.866], [4.62, 3.964, 6.186], [1.827, 0.382, 17.383], [4.543, 4.794, 10.665], [0.058, 7.733, 9.246], [3.237, 8.404, 8.032], [1.807, 2.773, 12.987], [1.47, 0.784, 11.239], [5.173, 6.802, 14.374], [1.979, 9.886, 10.601], [7.57, 10.186, 7.33], [9.138, 5.284, 12.316], [2.565, 8.672, 6.557], [7.95, 9.666, 14.28], [9.697, 3.078, 6.488], [8.529, 2.577, 11.685], [5.351, 7.333, 11.247], [5.753, 5.783, 11.153], [2.15, 1.126, 5.957], [9.974, 0.565, 7.394], [9.91, 5.659, 6.364], [6.497, 2.114, 6.717], [3.075, 4.661, 9.947], [7.138, 0.727, 6.147], [8.483, 10.231, 11.179], [8.919, 4.444, 6.836], [8.658, 4.427, 8.455], [4.135, 9.626, 8.66], [7.349, 4.376, 9.364], [5.42, 9.21, 9.515], [3.992, 5.718, 14.106], [6.092, 4.233, 8.332], [9.695, 9.843, 12.163], [2.488, 2.455, 6.853], [8.942, 10.105, 8.213], [6.124, 3.7, 6.789], [1.508, 7.546, 6.074], [8.492, 1.073, 5.302], [6.998, 5.748, 10.114], [8.87, 0.237, 9.696], [9.837, 7.076, 10.535], [3.309, 4.565, 8.318], [6.03, 0.002, 5.201], [0.724, 1.404, 5.224], [2.124, 3.406, 10.466], [3.943, 2.92, 21.84], [5.693, 4.037, 22.121], [0.446, 5.447, 21.639], [5.686, 5.408, 23.59], [0.384, 8.134, 19.057], [7.252, 0.276, 19.53], [7.257, 5.578, 19.494], [7.446, 1.454, 23.231], [7.444, 0.197, 21.649], [7.189, 7.01, 17.79], [2.192, 0.158, 23.603], [8.78, 5.488, 16.852], [7.44, 8.171, 21.832], [5.683, 9.512, 20.065], [10.127, 9.858, 17.263], [7.662, 1.907, 18.322], [3.912, 0.709, 16.314], [3.791, 0.496, 19.57], [2.711, 6.644, 16.938], [3.986, 5.363, 19.583], [3.931, 5.448, 21.64], [0.823, 6.237, 19.482], [9.197, 4.036, 22.124], [9.19, 5.411, 23.591], [10.346, 1.826, 18.891], [2.352, 9.526, 20.038], [9.198, 0.158, 23.601], [5.694, 0.159, 23.604], [5.691, 9.289, 22.131], [5.666, 2.903, 18.037], [3.94, 0.196, 21.647], [4.34, 9.918, 17.876], [0.446, 2.921, 21.842], [3.937, 6.699, 23.225], [2.194, 4.038, 22.128], [0.706, 10.468, 19.275], [0.445, 0.198, 21.643], [0.439, 8.172, 21.835], [5.697, 2.601, 23.65], [2.186, 7.851, 23.654], [2.155, 4.461, 19.967], [4.129, 4.492, 17.82], [5.632, 1.538, 19.622], [3.944, 1.452, 23.231], [2.802, 6.886, 19.042], [1.686, 8.114, 16.324], [9.086, 9.768, 19.867], [2.196, 2.601, 23.658], [5.691, 7.848, 23.653], [5.564, 6.745, 19.732], [8.016, 3.107, 13.173], [7.438, 6.701, 23.22], [9.725, 3.719, 17.123], [7.436, 5.447, 21.635], [5.525, 8.284, 18.4], [9.191, 9.289, 22.127], [0.445, 1.45, 23.231], [5.723, 1.905, 16.217], [4.257, 1.378, 13.816], [9.093, 8.355, 18.092], [7.447, 2.922, 21.837], [9.187, 7.851, 23.652], [5.351, 9.785, 15.242], [7.211, 9.468, 17.933], [2.189, 9.289, 22.128], [3.939, 8.172, 21.841], [2.103, 1.51, 19.742], [10.137, 2.611, 11.433], [2.19, 5.409, 23.601], [9.194, 2.602, 23.658], [9.223, 6.264, 18.857], [0.439, 6.703, 23.224], [4.606, 7.42, 16.877], [1.082, 5.496, 17.661], [2.706, 2.508, 15.721], [6.446, 0.984, 14.178], [9.065, 2.918, 18.56], [7.821, 5.396, 14.998], [5.756, 4.18, 19.947], [3.829, 8.917, 13.826], [7.805, 4.858, 13.375], [9.122, 7.65, 13.237], [3.205, 2.74, 14.086], [3.86, 1.94, 17.988], [2.842, 5.708, 15.202], [4.223, 4.156, 13.714], [6.803, 7.881, 15.502], [1.079, 9.753, 16.13], [1.803, 2.997, 17.95], [6.328, 5.238, 12.555], [8.866, 4.012, 19.938], [7.23, 4.459, 17.772], [9.15, 7.397, 16.283], [2.565, 10.214, 15.1]]}, "notes_on_the_results": {"known_limit": "Where our DFT code holds a lanthanide's 4f shell in the core, it uses pslibrary's PAW files with an added f projector. That projector was set by agreement with VASP, so a repeat in VASP isn't wholly independent. "}, "run_times": ["melt and quench of 2 cells with the learned potential PET-MAD, 64 runs (166 atoms): 2,229 to 7,440 s each on 4 vCPUs (AMD EPYC, Intel Xeon).", "r²SCAN relaxation in our DFT code, 127 runs (166 atoms): 146 to 2,264 s each on 16 vCPUs (AMD EPYC, Intel Xeon).", "HSE06 single point in our DFT code, 4 runs (166 atoms): 524 to 1,050 s each on 16 vCPUs (AMD EPYC, Intel Xeon)."]}